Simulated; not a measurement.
{"formula": "Li3Cr2VO6", "space_group": "C2/m", "property": "relaxed structure and formation energy", "method": {"name": "r²SCAN+U (U = 1 eV on Cr and 1 eV on V)", "program": "dft", "known_error": "On oxides and halides with a U in our tests, it missed measured formation enthalpies by 0.03 eV per atom and volumes by 1% on average. Its competing phases and elements may have used any of our builds. Put on one zero, their energies agreed within 0.13 meV per atom in nine of ten, but about one magnetic run in fifty ended in another state."}, "notes": ["A learned potential took the relaxation's first steps, and DFT finished it. No distortion of lower symmetry was looked for, except any that an order of spins or orbitals brings, so the crystal may be unstable against one.", "The hull is built from a list of measured and predicted phases of these elements, in the same method. Most of those were relaxed by a learned potential and then loosely by DFT, which in a few left the potential's cell as it was.", "The energies of the metals with a U, and of O₂, F₂ and Cl₂, each have a shift that is fitted to measured formation enthalpies.", "A label such as Li1 counts that element's sites, in the structure's order.", "The formation energy is relative to bcc Li, Cr's fitted energy, V's fitted energy and O₂'s fitted energy.", "Our list of phases has no other structure of this formula, so none was compared.", "The relaxed crystal is itself among the listed phases, one from the Materials Project.", "Its gap is called direct or indirect in the zone of the magnetic cell, which is twice as large as the crystal's primitive cell and folds its bands.", "In our tests on oxides, the gap in r²SCAN with a U missed measured ones by 0.5 eV on average, and was about as often too wide as too narrow.", "r²SCAN+U can choose the wrong magnetic order, or give one to a crystal that really has none."], "caution": "Some of these results are doubtful; see the notes after them.", "structure": {"cell": {"a": 12.779, "b": 2.917, "c": 5.846, "beta": 104.15}, "sites": [["Li", "2a", 0, 0, 0], ["Li", "4i", 0.3306, 0, 0.6653], ["Cr", "4i", 0.3328, 0, 0.1667], ["V", "2c", 0, 0, 0.5], ["O", "4i", 0.1646, 0, 0.5989], ["O", "4i", 0.1715, 0, 0.0687], ["O", "4i", 0.4952, 0, 0.2611]], "relaxed_in": "r²SCAN+U (U = 1 eV on Cr and 1 eV on V)", "before_relaxation": {"source": "a calculated one from the Materials Project", "space_group": "C2/m", "cell": {"a": 13.021, "b": 2.972, "c": 5.954, "beta": 103.99}, "sites": [["Li", "2a", 0, 0, 0], ["Li", "4i", 0.3309, 0, 0.6656], ["Cr", "4i", 0.3328, 0, 0.1662], ["V", "2c", 0, 0, 0.5], ["O", "4i", 0.1639, 0, 0.5993], ["O", "4i", 0.1719, 0, 0.0691], ["O", "4i", 0.4948, 0, 0.261]]}}, "values": {"formation_energy_eV_per_atom": -2.432, "energy_above_hull_meV_per_atom": 2, "band_gap_eV": 1.49, "gap_is_direct": false, "least_direct_gap_eV": 1.57, "density_g_per_cm3": 4.27, "volume_Å3_per_atom": 8.8, "magnetic_order": "antiferromagnetic", "kind_of_order_is_decided_in_this_method": true, "net_moment_μB_per_formula_unit": 0.0, "dimensions_of_bonding": 3, "is_polar": false, "nearest_neighbours_Å": {"Cr–O": 2.0, "V–O": 2.01, "Li–O": 2.06}, "neighbours": {"Li1 and Li2": "6 O at 2.06 to 2.16 Å [LiO₆ octahedron, angles 86 to 94°]", "Cr": "6 O (5 at 2.00 and 1 at 2.01 Å) [CrO₆ octahedron, angles 86 to 94°]", "V": "6 O (4 at 2.01 and 2 at 2.04 Å) [VO₆ octahedron, angles 87 to 93°]", "O1": "2 Cr at 2.00 Å, 1 V at 2.04 Å and 3 Li (1 at 2.06 and 2 at 2.14 Å)", "O2": "3 Cr at 2.00 Å and 3 Li (1 at 2.13 and 2 at 2.14 Å)", "O3": "2 V at 2.01 Å, 1 Cr at 2.01 Å and 3 Li (2 at 2.12 and 1 at 2.16 Å)"}, "shortest_distances_of_other_pairs_Å": {"Li–Li": 2.86, "Cr–Cr": 2.9, "Li–Cr": 2.91, "Cr–V": 2.91, "V–V": 2.92, "Li–V": 2.92}, "lowest_mixture_of_other_formulas": [{"formula": "LiCrO2", "space_group": "R-3m", "share_of_atoms": 0.667, "formation_energy_eV_per_atom": -2.41, "structure_is_from": "the Materials Project"}, {"formula": "LiVO2", "space_group": "R-3m", "share_of_atoms": 0.333, "formation_energy_eV_per_atom": -2.481, "structure_is_from": "the Materials Project"}], "energy_above_that_mixture_meV_per_atom": 2}, "notes_on_the_results": {"notes": ["Through its 6 O, Li1 shares edges with 6 Li, 4 Cr and 2 V, and corners with 2 Cr and 4 V. Through its 6 O, Li2 shares edges with 6 Li, 4 Cr and 2 V, and corners with 5 Cr and 1 V. Through its 6 O, Cr shares edges with 6 Li, 4 Cr and 2 V, and corners with 6 Li. Through its 6 O, V shares edges with 6 Li, 4 Cr and 2 V, and corners with 6 Li.", "Occupations of the d shells' natural orbitals, out of 1 for each spin, with U = 1 eV on Cr and 1 eV on V: Cr, majority 0.99 × 2, 0.98, 0.31, 0.30 and minority 0.25, 0.24, 0.10 × 3; V, majority 0.98, 0.95, 0.27, 0.25, 0.17 and minority 0.23, 0.22, 0.11, 0.09 × 2.", "The electrons with a U may settle in several states, and this is the lowest that a search found in this cell."]}, "run_times": {"relaxation_and_ground_state": ["r²SCAN+U single point, 16 runs: from 8 s (12 atoms, 60 k-points, light settings) to 28 s (12 atoms, 96 k-points, spin-polarised) on 4 vCPUs (Intel Xeon), summing to 4.6 min.", "r²SCAN+U single point, 6 runs (spin-polarised): from 8 s (24 atoms, 30 k-points, light settings) to 32 s (24 atoms, 225 k-points) on 16 vCPUs, summing to 81 s.", "r²SCAN+U search for the lowest filling of the orbitals, 2 runs (spin-polarised, light settings): 14 s (24 atoms, 15 k-points) and 35 s (12 atoms, 25 k-points) on 4 vCPUs (Intel Xeon).", "r²SCAN+U relaxation, 3 runs (spin-polarised): from 14 s (12 atoms, 96 k-points, 6 steps) to 30 s (24 atoms, 54 k-points, 7 steps) on 16 vCPUs (Intel Xeon), summing to 60 s.", "r²SCAN+U single point with band energies, 3 runs (24 atoms, 225 k-points, spin-polarised): from 26 s (bands at 15 k-points) to 41 s (bands at 110 k-points) on 16 vCPUs (Intel Xeon), summing to 96 s.", "Together these used 85 vCPU-minutes."]}}